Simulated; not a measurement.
{"formula": "PrRuGe", "space_group": "P4/nmm", "property": "phonon-limited electrical resistivity", "method": {"name": "Harmonic phonons and their coupling to the electrons by linear response in r²SCAN, without spin–orbit coupling, and then the Boltzmann equation, whose result our own script scales to the converged plasma energy", "program": "our DFT code", "known_error": "In our tests it gave 0.35 to 1.6 times the measured resistivities of 37 compounds, and typically 0.85 times, but no crystal in those tests has 4f moments."}, "notes": ["The mesh of phonons stands for a supercell 11 Å wide. The electrons' smearing of 0.4 eV, with which the phonons were calculated, can hide a weak charge-density wave. For the sums over the Fermi surface, the phonons and their coupling were interpolated onto a much denser mesh.", "The resistivity that is given without an axis is the inverse of the conductivity's mean over directions, the mean free path is a mean too, and the plasma energy a root mean square.", "The 4f moments of Pr, which would scatter the carriers too, are left out.", "In our tests on 20 superconductors, λ in r²SCAN was typically 1.5 times the value inferred from experiment.", "The remaining notes are on the crystal's structure and ground state.", "Pr is calculated as trivalent, with its 4f electrons held in the core, so their moment and levels are left out. Its PAW file is pslibrary's, regenerated with an added f projector that was set by agreement with VASP."], "caution": "Some of these results are doubtful; see the notes after them.", "structure": {"origin_choice": 2, "cell": {"a": 4.312, "c": 6.959}, "sites": [["Pr", "2c", 0.25, 0.25, 0.3123], ["Ru", "2a", 0.75, 0.25, 0], ["Ge", "2c", 0.25, 0.25, 0.8144]], "relaxed_in": "r²SCAN", "starting_structure": "a calculated one from the Materials Project"}, "values": {"resistivity_300K_microohm_cm": 61, "resistivity_by_axis_300K_microohm_cm": {"a": 67, "c": 52}, "resistivity_rise_300K_percent_per_K": 0.35, "resistivity_77K_microohm_cm": 11, "resistivity_of_8nm_wire_along_best_of_three_axes_300K_microohm_cm": 65, "current_weighted_mean_free_path_300K_nm": 2.9, "drude_lifetime_300K_fs": 7.5, "electronic_thermal_conductivity_by_wiedemann_franz_300K_W_per_m_K": 12, "plasma_energy_eV": 3.3, "plasma_energy_by_axis_eV": {"a": 3.1, "c": 3.5}, "root_mean_square_fermi_speed_1e6_m_per_s": 0.35, "states_of_both_spins_at_fermi_level_per_eV_per_atom": 0.73, "electron_phonon_coupling_lambda": 0.5, "transport_electron_phonon_coupling": 0.56, "phonon_energy_below_which_half_of_the_transport_coupling_lies_meV": 12, "phonon_energy_below_which_half_of_the_resistivity_at_77K_lies_meV": 11}, "ground_state": {"method": "r²SCAN", "program": "our DFT code", "energy_above_hull_meV_per_atom": 0, "magnetic_order_without_4f_moments": "none"}, "notes_on_the_results": {"notes": ["In μΩ cm, the resistivity is 1207 times the transport coupling, λ_tr, over the square of the plasma energy in eV, times 0.97 for how fully 300 K excites the phonons, and times 1.00 for the rest: the current favours the states that scatter least, and the bands change within kT of the Fermi level. The rise with temperature and the value at 77 K are by Ziman's formula, which at 77 K lay 10 to 80% above the full Boltzmann equation in our tests.", "The mean free path is so short that a real crystal's resistivity would begin to saturate, below the value given. The wire is a square one along c, the best of three directions at right angles, whose walls scatter every electron diffusely. Wires in other directions may differ: in our two tests on cubic metals, they gave up to 7% more in NiAl, and about twice as much in ReO₃.", "The mean free path isn't scaled to the converged plasma energy, and its convergence with the mesh for the Fermi surface wasn't checked. With an eighth of the points on the mesh for the Fermi surface, the resistivity comes out 2% lower, and changes by up to 2% along single directions, and the wire's differs by 1%. The full mesh's density of states is within 3% of the converged one. The phonons' own mesh wasn't refined. At q = (0, 0, 0.5), q = (0.5, 0, 0.5) and q = (0.5, 0.5, 0.5) in the reciprocal axes of the cell that is given, where a distortion would double the primitive cell, the phonons are merely interpolated, so an instability there could be missed.", "The remaining notes are on the crystal's structure and ground state.", "Learned potentials relaxed some other structures of this formula and put them higher, and DFT didn't calculate them, so one may still be lower."]}, "run_times": {"this_property": ["Our DFT code, r²SCAN single point, 2 runs (6 atoms): 5 s (64 k-points) and 10 s (640 k-points) on 4 vCPUs (AMD EPYC).", "Our DFT code, r²SCAN relaxation (6 atoms, 294 k-points, 2 steps): 9 s on 4 vCPUs (AMD EPYC).", "Our DFT code, r²SCAN DFPT electron–phonon coupling with its ground state, Boltzmann resistivity and Eliashberg equations (6 atoms, 216 k-points, 8-point q-mesh, 4,096-point fine k- and q-mesh): 8.8 min on 16 vCPUs (AMD EPYC).", "Together these used 2.4 vCPU-hours."]}}